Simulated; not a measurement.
{"formula": "Tl2BaMnCl6", "space_group": "P2_1/c", "property": "electric field gradients and quadrupole couplings", "method": {"name": "r²SCAN+U+rVV10 (U = 1.7 eV on Mn)", "program": "dft", "known_error": "In our tests on 74 crystals, none a known magnet or with a U, 83 quadrupole couplings lay typically 10% from the measured ones, but small ones can be far off, and in four salts with nearly degenerate d orbitals Fe's Mössbauer splittings were mostly 1.6 to 3 times too large."}, "notes": ["The gradients are for atoms at rest. Vzz is the tensor's principal value of largest size. A coupling is the size of eQVzz/h, for the isotope's tabulated quadrupole moment Q (Stone, IAEA, INDC(NDS)-0833, 2021). A site's number counts its element's sites in the structure's order.", "Spin–orbit coupling is left out, which can move the gradients at and beside Tl. In our tests it moved some heavy elements' by next to nothing, and Bi's in Bi₂Se₃ by over half.", "We haven't compared a gradient at Tl with measurement, so the known error doesn't cover it.", "The gradients are those of the magnetic state, whose order, uneven filling of the orbitals or slight distortion can give a site a gradient or an asymmetry that the structure's symmetry forbids. Where it makes a site's atoms differ, the largest is given. An NQR line leaves out the hyperfine field of that order, which would split it.", "The remaining notes are on the crystal's structure and ground state.", "In our tests on five chlorides and bromides, the gap in r²SCAN with a U was up to 1.5 eV too narrow.", "With spin–orbit coupling a gap in r²SCAN+U+rVV10 is usually too narrow, so it needn't be nearer the real one than the gap without.", "r²SCAN+U+rVV10 can choose the wrong magnetic order, or give one to a crystal that really has none."], "caution": "Some of these results are doubtful; see the notes after them.", "values": {"sites": {"Tl": {"Vzz_1e21_V_per_m2": -3.9, "asymmetry": 0.81}, "Ba": {"Vzz_1e21_V_per_m2": 4.31, "asymmetry": 0.8, "isotope": "137Ba", "quadrupole_coupling_size_MHz": 24.6, "highest_NQR_line_MHz": 13.5}, "Mn": {"Vzz_1e21_V_per_m2": 0.48, "asymmetry": 0.73, "isotope": "55Mn", "quadrupole_coupling_size_MHz": 3.82, "highest_NQR_line_MHz": 1.05}, "Cl1": {"Vzz_1e21_V_per_m2": 4.28, "asymmetry": 0.8, "Vzz_axis": "towards a neighbouring Mn", "isotope": "35Cl", "quadrupole_coupling_size_MHz": 8.46, "highest_NQR_line_MHz": 4.66}, "Cl2": {"Vzz_1e21_V_per_m2": 4.36, "asymmetry": 0.27, "Vzz_axis": "towards a neighbouring Mn", "isotope": "35Cl", "quadrupole_coupling_size_MHz": 8.62, "highest_NQR_line_MHz": 4.36}, "Cl3": {"Vzz_1e21_V_per_m2": 5.35, "asymmetry": 0.24, "Vzz_axis": "towards a neighbouring Mn", "isotope": "35Cl", "quadrupole_coupling_size_MHz": 10.6, "highest_NQR_line_MHz": 5.33}}}, "structure": {"cell": {"a": 7.018, "b": 7.905, "c": 12.819, "beta": 124.51}, "sites": [["Tl", "4e", 0.2787, 0.0805, 0.7456], ["Ba", "2a", 0, 0, 0], ["Mn", "2d", 0.5, 0, 0.5], ["Cl", "4e", 0.158, 0.0392, 0.2723], ["Cl", "4e", 0.2384, 0.6621, 0.0431], ["Cl", "4e", 0.4059, 0.218, 0.0591]], "relaxed_in": "r²SCAN+U+rVV10 (U = 1.7 eV on Mn)", "starting_structure": "a calculated one from the Alexandria database"}, "ground_state": {"method": "r²SCAN+U+rVV10", "program": "dft", "energy_above_hull_meV_per_atom": 66, "magnetic_order": "ferromagnetic", "kind_of_order_is_decided_in_this_method": false}, "notes_on_the_results": {"notes": ["By Löwdin's projections, Cl1's p orbital along the axis of Vzz holds 1.82 electrons, and the two across it 1.85 each on average; Cl2's p orbital along the axis of Vzz holds 1.82 electrons, and the two across it 1.86 each on average; Cl3's p orbital along the axis of Vzz holds 1.81 electrons, and the two across it 1.87 each on average. These counts move charge from anions to cations, so they compare only between sites with like neighbours, and to about 0.03 electron. In our tests an imbalance of under 0.2 electron followed the gradient poorly.", "Where the asymmetry is near 1, Vzz's sign and axis say little.", "The remaining notes are on the crystal's structure and ground state.", "The magnetic order is undecided, since the lowest states are too close to rank with confidence. The spins lie 7.0 Å or more apart and hardly couple, so they would be paramagnetic at all but the lowest temperatures.", "The gap depends on the order: in r²SCAN+U+rVV10 and on the same k-points, another state, with opposed spins and no net moment, has a gap that is 0.22 eV wider."]}, "run_times": {"this_property": ["r²SCAN+U+rVV10 single point with electric field gradients (20 atoms, 72 k-points, spin-polarised): 45 s on 16 vCPUs (Intel Xeon).", "r²SCAN+U+rVV10 single point (20 atoms, 72 k-points, spin-polarised): 53 s on 16 vCPUs (Intel Xeon).", "Together these used 26 vCPU-minutes."]}}